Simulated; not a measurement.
{"formula": "BaTe", "space_group": "Fm-3m", "property": "an insulator's gap by self-consistent GW, the same whatever the starting functional", "method": {"name": "QSGW, starting from the crystal as relaxed in r²SCAN+rVV10", "program": "VASP 6.6.1; our DFT code", "as_run": ["QSGW, by VASP on top of our DFT code's G₀W₀, on the structure that r²SCAN+rVV10 relaxed in our DFT code, without spin–orbit coupling or phonons. Starting from HSE06, the levels and orbitals are iterated in both G and the screening."], "by_quantity": ["band gap, least direct gap: QSGW"], "in_general": "Quasiparticle self-consistent GW iterates the levels and orbitals until they reproduce themselves, so it doesn't depend on the starting functional. Its screening lacks the attraction between electrons and holes and is too weak, so its gaps were 0.55 eV wider than measured ones on average over 154 crystals (Großmann and colleagues, 2025). Spin–orbit coupling and phonons, which both narrow gaps, are left out. Our DFT code calculates the first step and VASP the further cycles. Our own scripts extrapolate the first step in plane waves and k-points, add the cycles' change, corrected for their coarse mesh, and interpolate onto denser bands."}, "notes": ["QSGW, by VASP on top of our DFT code's G₀W₀, on the structure that r²SCAN+rVV10 relaxed in our DFT code, without spin–orbit coupling or phonons. Starting from HSE06, the levels and orbitals are iterated in both G and the screening.", "Spin–orbit coupling on Te can narrow the gap by tenths of an eV or more where its p or d states form a band edge, above all a degenerate one."], "structure": {"cell": {"a": 7.016}, "sites": [["Ba", "4a", 0, 0, 0], ["Te", "4b", 0.5, 0.5, 0.5]], "relaxed_in": "r²SCAN+rVV10", "starting_structure": "a measured one from the Crystallography Open Database"}, "values": {"band_gap_by_QSGW_in_eV": 3.49, "least_direct_gap_by_QSGW_in_eV": 3.93}, "notes_on_the_results": {"notes": ["Band gap by QSGW: 3.49 eV, indirect, from Γ to X. The least direct gap is 3.93 eV, at X.", "Between the two edge states HSE06 gives a gap of 2.30 eV, one step of GW from it gives 3.16 and QSGW gives 3.49."], "on_the_method": {"caveats": ["The numerical error is about ±0.09 eV, its largest part from the first step's extrapolations."], "uncertainty_of_the_calculation": {"band gap": "0.09 eV"}}}, "run_times": {"this_calculation": ["Our DFT code, G₀W₀@HSE06 quasiparticle energies with their ground state, 2 runs (2 atoms, 209 bands, 100 eV screening cutoff): 20 s (3×3×3 k-mesh) and 34 s (4×4×4 k-mesh) on 4 vCPUs (AMD EPYC).", "Our DFT code, G₀W₀@r²SCAN quasiparticle energies with their ground state, 4 runs (2 atoms, 2×2×2 k-mesh): from 2 s (209 bands, 100 eV screening cutoff) to 2.1 min (1,581 bands, 400 eV screening cutoff) on 4 vCPUs (AMD EPYC), summing to 2.7 min.", "Our DFT code, r²SCAN+rVV10 single point with band energies (2 atoms, 5×5×5 k-mesh, bands at 7 k-points): 2 s on 4 vCPUs (AMD EPYC)."]}}